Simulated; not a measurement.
{"formula": "In2V3Cl8", "space_group": "C2/m", "property": "relaxed structure and formation energy", "method": {"name": "r²SCAN+U+rVV10 (U = 1 eV on V)", "program": "dft", "known_error": "On oxides and halides with a U in our tests, it missed measured formation enthalpies by 0.03 eV per atom and volumes by 2% on average. Its competing phases and elements may have used any of our builds. Put on one zero, their energies agreed within 0.13 meV per atom in nine of ten, but about one magnetic run in fifty ended in another state."}, "notes": ["A learned potential took the relaxation's first steps, and DFT finished it. No distortion of lower symmetry was looked for, except any that an order of spins or orbitals brings, so the crystal may be unstable against one.", "The hull is built from a list of measured and predicted phases of these elements, in the same method. Most of those were relaxed by a learned potential and then loosely by DFT, which in a few left the potential's cell as it was.", "The energies of the metals with a U, and of O₂, F₂ and Cl₂, each have a shift that is fitted to measured formation enthalpies.", "A label such as V1 counts that element's sites, in the structure's order.", "The formation energy is relative to fcc In, V's fitted energy and Cl₂'s fitted energy.", "Our list of phases has no other structure of this formula, so none was compared.", "Its gap is called direct or indirect in the zone of the magnetic cell, which is twice as large as the crystal's primitive cell and folds its bands.", "In our tests on five chlorides and bromides, the gap in r²SCAN with a U was up to 1.5 eV too narrow.", "r²SCAN+U+rVV10 can choose the wrong magnetic order, or give one to a crystal that really has none."], "values": {"formation_energy_eV_per_atom": -1.373, "energy_above_hull_meV_per_atom": 44, "band_gap_eV": 2.42, "gap_is_direct": false, "least_direct_gap_eV": 2.44, "density_g_per_cm3": 3.21, "volume_Å3_per_atom": 26.52, "magnetic_order": "antiferromagnetic", "kind_of_order_is_decided_in_this_method": true, "net_moment_μB_per_formula_unit": 0.0, "dimensions_of_bonding": 2, "is_polar": false, "nearest_neighbours_Å": {"V–Cl": 2.47, "In–Cl": 2.92}, "neighbours": {"In": "6 Cl (3 at 2.92 to 2.93 and 3 at 3.45 to 3.49 Å)", "V1": "6 Cl (4 at 2.47 and 2 at 2.51 Å) [VCl₆ octahedron, angles 87 to 93°]", "V2": "6 Cl (4 at 2.48 and 2 at 2.54 Å) [VCl₆ octahedron, angles 86 to 95°]", "Cl1": "3 V (1 at 2.51 and 2 at 2.54 Å) and 1 In at 3.45 Å", "Cl2": "2 V at 2.48 Å (92° apart) and 1 In at 2.93 Å", "Cl3": "2 V at 2.47 and 2.48 Å (95° apart) and 2 In at 2.92 and 3.49 Å"}, "shortest_distances_of_other_pairs_Å": {"V–V": 3.58}, "lowest_mixture_of_other_formulas": [{"formula": "VCl2", "space_group": "P-3m1", "share_of_atoms": 0.692, "formation_energy_eV_per_atom": -1.623, "structure_is_from": "the Materials Project"}, {"formula": "In7Cl9", "space_group": "Pa-3", "share_of_atoms": 0.274, "formation_energy_eV_per_atom": -1.074, "structure_is_from": "the Materials Project"}, {"formula": "In", "share_of_atoms": 0.034}], "energy_above_that_mixture_meV_per_atom": 44}, "structure": {"cell": {"a": 15.637, "b": 7.291, "c": 6.302, "beta": 106.33}, "sites": [["In", "4i", 0.2791, 0, 0.8456], ["V", "2a", 0, 0, 0], ["V", "4h", 0, 0.2546, 0.5], ["Cl", "4i", 0.092, 0, 0.3973], ["Cl", "4i", 0.4007, 0, 0.5665], ["Cl", "8j", 0.0918, 0.2393, 0.8917]], "relaxed_in": "r²SCAN+U+rVV10 (U = 1 eV on V)", "before_relaxation": {"source": "a calculated one from the Alexandria database", "space_group": "C2/m", "cell": {"a": 15.552, "b": 7.49, "c": 6.459, "beta": 107.2}, "sites": [["In", "4i", 0.2829, 0, 0.8419], ["V", "2a", 0, 0, 0], ["V", "4h", 0, 0.2519, 0.5], ["Cl", "4i", 0.0888, 0, 0.3949], ["Cl", "4i", 0.4037, 0, 0.5566], ["Cl", "8j", 0.091, 0.2296, 0.8861]]}}, "notes_on_the_results": {"notes": ["Through its 6 Cl, In shares edges with 2 In and 3 V, and corners with 7 V. Through its 6 Cl, V1 shares edges with 2 In and 4 V, and corners with 6 In. Through its 6 Cl, V2 shares edges with 2 In and 4 V, and corners with 4 In.", "The strongest bonds, judged by their lengths, form layers, and the shortest contact between those is In–Cl at 3.45 Å.", "Occupations of the d shells' natural orbitals, out of 1 for each spin, with U = 1 eV on V: V1, majority 0.99, 0.98 × 2, 0.17, 0.15 and minority 0.14, 0.13, 0.04, 0.03 × 2; V2, majority 0.99 × 3, 0.16, 0.15 and minority 0.13, 0.12, 0.04 × 2, 0.03."]}, "run_times": {"relaxation_and_ground_state": ["The learned potential PET-OMat, first guess at the structure, which DFT may not use (13 atoms): 12 s on 4 vCPUs (AMD EPYC).", "r²SCAN+U+rVV10 single point, 8 runs (13 atoms): from 14 s (30 k-points, light settings) to 28 s (30 k-points, spin-polarised) on 4 vCPUs (Intel Xeon), summing to 2.9 min.", "r²SCAN+U+rVV10 single point, 10 runs (spin-polarised, light settings): from 9 s (13 atoms, 48 k-points) to 22 s (26 atoms, 24 k-points) on 16 vCPUs (Intel Xeon), summing to 2.2 min.", "r²SCAN+U+rVV10 relaxation, 7 runs (spin-polarised): from 21 s (13 atoms, 128 k-points, 2 steps) to 63 s (26 atoms, 64 k-points, 2 steps) on 16 vCPUs (Intel Xeon), summing to 4.6 min.", "r²SCAN+U+rVV10 single point with band energies, 2 runs (26 atoms, 64 k-points, spin-polarised): 98 s (bands at 72 k-points) and 98 s (bands at 29 k-points) on 16 vCPUs (Intel Xeon).", "Together these used 2.9 vCPU-hours."]}}